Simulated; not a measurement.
{"formula": "Ba3Ca2", "space_group": "R3c", "property": "Bader charges", "method": {"name": "r²SCAN, with Bader's analysis of the density", "program": "our DFT code", "known_error": "In our tests on over 100 crystals, our DFT code's and VASP's mean charges of an element differed by 0.01 e in the median, and by about 0.3 e at most, in perchlorates, where our DFT code's match a calculation with all the electrons."}, "notes": ["Sites are numbered by element in the order of the structure's list, and are given only where an element's atoms differ by 0.05 e or more.", "A Bader charge is not an oxidation state: in a salt it's usually smaller, and in an alloy it also counts how the atoms share the space.", "Our own script averages the atoms' charges, and gives any maximum of the density on a bond between two like atoms of a non-metal or metalloid to those atoms.", "The remaining notes are on the crystal's structure and ground state.", "The crystal's structure is within 0.1 Å of space group R-3c."], "caution": "Some of these results are doubtful; see the notes after them.", "values": {"mean_charges_e": null}, "structure": {"cell": {"a": 11.912, "c": 14.188}, "sites": [["Ba", "18b", 0.0001, 0.3376, 0], ["Ca", "6a", 0, 0, 0.2489], ["Ca", "6a", 0, 0, 0.4989]], "relaxed_in": "r²SCAN", "starting_structure": "a calculated one from the Alexandria database"}, "ground_state": {"method": "r²SCAN", "program": "our DFT code", "energy_above_hull_meV_per_atom": 88, "magnetic_order": "ferromagnetic", "kind_of_order_is_decided_in_this_method": false}, "notes_on_the_results": {"notes": ["A run for this analysis departs from the ground state's: a moment differs by 0.99 μB. So one of the two isn't converged, or they are in different states. For that reason its figures, which follow, don't count as the crystal's values.", "Bader charges, in e, as each element's mean: Ba +0.67 and Ca −1.01.", "Where an element's atoms differ, their charges by site are: Ca1 −1.30 and Ca2 −0.72.", "The atoms' regions have mean volumes, in Å³, of: Ba 49.0 and Ca 71.8.", "The remaining notes are on the crystal's structure and ground state.", "The crystal's relaxation began in space group R-3c with 10 atoms in the primitive cell, and didn't keep that symmetry.", "The crystal lies 88 meV per atom above another structure of this formula, one from Alexandria in space group Cmcm.", "The magnetic order is undecided, since a rougher run with opposed spins, which are slight within the atomic spheres, ended near or below parallel spins and wasn't followed up. DFT often gives a metal weak moments that the real one lacks, so this one's may not be real."]}, "run_times": {"this_property": ["Our DFT code, r²SCAN single point with Bader charges (10 atoms, 196 k-points, spin-polarised): 16 min on 16 vCPUs (Intel Xeon)."]}}